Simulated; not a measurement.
{"formula": "CoTiO3", "space_group": "R-3", "property": "relaxed structure and ground state", "method": {"name": "AM05", "program": "VASP 6.6.1", "in_general": "The crystal is relaxed with density functional theory in VASP, a plane-wave PAW code, using AM05, a GGA functional, with spin. DFT starts from a learned potential's guess (PET-MAD or PET-OMat) where that lies near the starting structure, and from the starting structure too where the guess goes far. A few collinear magnetic orders are tried wherever a moment survives, and the relaxation keeps the starting symmetry unless such an order lowers it. All this is at 0 K, for perfectly ordered crystals, without zero-point energy, spin–orbit coupling, a Hubbard U or long-range dispersion forces. VASP gives the energies, forces and stresses, and our own optimiser moves the atoms and the cell, with the stress corrected for the finite cutoff.", "caveats": ["The ground state's runs didn't search the filling of the open d or f shell, so a state of lower energy, perhaps with a gap, may have been missed."]}, "structure": {"cell": {"a": 4.985, "c": 13.831}, "sites": [["Co", "6c", 0, 0, 0.1518], ["Ti", "6c", 0, 0, 0.3541], ["O", "18f", 0.0171, 0.3628, 0.9196]], "relaxed_in": "AM05", "starting_structure": "a measured one from the Crystallography Open Database", "before_relaxation": {"space_group": "R-3", "cell": {"a": 5.065, "c": 13.92}, "sites": [["Co", "6c", 0, 0, 0.1451], ["Ti", "6c", 0, 0, 0.3535], ["O", "18f", 0.0203, 0.3777, 0.9217]]}}, "values": {"volume_Å3_per_atom": 9.92, "density_g_per_cm3": 5.18, "band_gap_eV": 0.0, "magnetic_order": "ferromagnetic", "net_spin_moment_μB_per_formula_unit": 3.0, "largest_atomic_spin_moment_μB": 2.43}, "measured": ["Measured at an unlisted temperature: a = 5.065 Å and c = 13.920 Å (Newnham et al., Acta Crystallographica 17, 240, 1964; COD 2310633). The relaxed volume is 3.8% smaller. In the measured cell, the relaxed fractional coordinates put every atom within 0.10 Å of its measured place."], "notes_on_the_results": {"notes": ["Relaxed CoTiO₃: space group R-3, 10 atoms in the primitive cell, 9.92 Å³ per atom, 5.18 g/cm³", "Neighbours: Co has 6 O (3 at 2.02 and 3 at 2.09 Å) [CoO₆ octahedron, angles 80 to 98°]. Ti has 6 O (3 at 1.87 and 3 at 2.09 Å) [TiO₆ octahedron, uneven bonds, angles 80 to 102°]. O has 2 Ti at 1.87 and 2.09 Å and 2 Co at 2.02 and 2.09 Å. The shortest Co–Ti distance is 2.80 Å, Co–Co 2.91 Å and Ti–Ti 2.93 Å.", "Elemental O couldn't be calculated in AM05, so there is no formation energy.", "Magnetism: undecided, since the lowest states are too close to rank with confidence. One has opposed spins and no net moment, and the results here are for another, which is ferromagnetic, with a net moment of 3.00 μB per formula unit (μ₀M = 0.705 T). The moments within atomic spheres, whose radii are about 0.4 of each atom's shortest bond and so grow with it, are Co 2.43, Ti 0.06, O 0.11 μB.", "No state is clearly lower than this one, of those found from 14 collinear starts. On the structure relaxed from parallel spins, rougher runs with fewer k-points give the states these energies in meV per Co, by the share of Co–Co pairs that are opposed: parallel, 0; none at 2.91 Å and all at 4.20 Å, +0.5; 1/6 at 2.91 Å and all at 4.20 Å, +18.1; 1/3 at 2.91 Å and all at 4.20 Å, +39; all at 2.91 Å and all at 4.20 Å, +177. With each relaxed and with the full k-points, the best other state lies 1.2 meV per Co lower. That is within these runs' error, and here parallel spins are shown. The list leaves out further states, from +40 up.", "The Co ions lie on a symmetry axis with their d level partly filled. Uniform strains that split it led to no clearly lower state, but no run started from a Jahn–Teller distortion that alternates from ion to ion. So AM05 could have missed a gap that needs such a distortion, or an order of the orbitals or charges.", "Band gap (AM05): none, so it is a metal. The density of states at the Fermi level, averaged over about 0.1 eV, is 0.95 per eV per atom. Its spin polarisation is 100%, in favour of the minority spin. It is a half-metal: the majority spin has a gap of 1.78 eV, with the Fermi level 0.60 eV above the gap's lower edge."]}, "run_times": {"this_calculation": ["VASP, AM05 single point, 12 runs (10 atoms): from 28 s (4×4×4 k-mesh, spin-polarised, light settings) to 3.7 min (448 k-points, spin-polarised) on 16 vCPUs, summing to 18 min.", "VASP, AM05 single point, 10 runs (spin-polarised): from 94 s (20 atoms, 81 k-points, light settings) to 70 min (40 atoms, 128 k-points) on 32 vCPUs, summing to 2.2 h.", "The learned potential PET-OMat, finite-difference Hessian to precondition DFT's relaxation, 5 runs: from 9 s (10 atoms) to 19 s (40 atoms) on 4 vCPUs (AMD EPYC), summing to 61 s.", "VASP, AM05 relaxation, 2 runs (10 atoms, 6×6×6 k-mesh): 5.5 min (7 steps) and 6.4 min (spin-polarised, 4 steps) on 16 vCPUs (AMD EPYC).", "VASP, AM05 relaxation, 3 runs (spin-polarised): from 11 min (20 atoms, 256 k-points, 3 steps) to 1.8 h (40 atoms, 72 k-points, 6 steps) on 32 vCPUs (AMD EPYC), summing to 2.4 h.", "VASP, AM05 single point with band energies (10 atoms, 448 k-points, bands at 307 k-points, spin-polarised): 6.8 min on 16 vCPUs (AMD EPYC).", "Together these used 157 vCPU-hours."]}}